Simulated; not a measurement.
{"formula": "CaZnSnO4", "space_group": "Imma", "property": "band gap under pressure", "method": {"name": "r²SCAN, from cells of slightly less and more volume with the shape and atoms relaxed, at 0 K", "program": "dft", "known_error": "In our tests of r²SCAN on nine mostly stiff crystals without moments, the gap's dE/d ln V was on average 1.0 eV from the measured one and its dE/dP 7 meV per GPa, though a soft crystal's error per GPa can be many times that."}, "notes": ["The slopes leave out spin–orbit coupling, which can change them.", "The remaining notes are on the crystal's structure and ground state.", "The gap of an oxide of Zn, Cd, In or tetravalent Sn in r²SCAN is often half the real one."], "values": {"gap_slope_with_pressure_meV_per_GPa": 23.7, "gap_slope_with_log_volume_eV": -3.19, "least_direct_gap_slope_with_log_volume_eV": -3.09, "hydrostatic_bulk_modulus_GPa": 135}, "structure": {"cell": {"a": 6.351, "b": 6.358, "c": 9.149}, "sites": [["Ca", "4e", 0, 0.25, 0.6369], ["Zn", "4c", 0.25, 0.25, 0.25], ["Sn", "4a", 0, 0, 0], ["O", "8h", 0, 0.0308, 0.2229], ["O", "8i", 0.2169, 0.25, 0.0046]], "relaxed_in": "r²SCAN", "starting_structure": "a calculated one from the Alexandria database"}, "ground_state": {"method": "r²SCAN", "program": "dft", "energy_above_hull_meV_per_atom": 94, "band_gap_eV": 2.24, "band_gap_with_spin_orbit_eV": 2.24, "magnetic_order": "none"}, "notes_on_the_results": {"notes": ["With 2% less and more volume (steps of 0.02 in ln V), and the shape and atoms relaxed, the pressure changes by +2.81 and −2.57 GPa, which is a bulk modulus of 135 GPa. Each 1% of volume changes a by 0.29%, b by 0.24% and c by 0.47%.", "The r²SCAN gap changes by +64 meV when squeezed and by −64 meV when stretched, so dE/d ln V is −3.19 eV and dE/dP is 23.7 meV per GPa.", "The least direct gap changes by +62 meV when squeezed and by −62 meV when stretched, so its dE/d ln V is −3.09 eV and its dE/dP is 23.0 meV per GPa."]}, "run_times": {"this_property": ["r²SCAN relaxation in a fixed cell, 8 runs (14 atoms, 200 k-points): from 8 s to 28 s (both of those: 2 steps) on 16 vCPUs, summing to 1.7 min.", "r²SCAN single point with band energies, 3 runs (14 atoms, 48 k-points, bands at 56 k-points): 15 s each on 4 vCPUs (AMD EPYC), summing to 45 s.", "Together these used 31 vCPU-minutes."]}}